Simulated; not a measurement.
{"property": "adsorption energy", "adsorbate": "disilazane", "adsorbate_name": "disilazane", "adsorbate_formula": "H7NSi2", "surface": "bare Cu(111)", "series": ["Adsorption of disilazane on the metals, nitrides and oxides that meet in selective deposition, changing the surface"], "definition": "The energy of the slab with one adsorbate, less those of the relaxed clean slab and the free adsorbate, so that a negative one means binding. It has no zero-point, thermal or spin–orbit term.", "method": "Plane-wave PAW DFT, with a dipole correction and Gaussian smearing of 0.2 eV, extrapolated to none. r²SCAN+rVV10 relaxed the slabs at a cutoff of 570 eV with a shifted 2×2 mesh, and their energies are single points with a shifted 4×4 mesh. rev-vdW-DF2 and vdW-DF2 each relaxed the lowest structure and its references again, with no search of its own (so a looser form may be lower in it) and with the slab scaled to its own lattice, at 510 eV (570 for vdW-DF2). The free adsorbate is in a box, at Γ with 0.01 eV of smearing, relaxed from a conformer that the learned potential OrbMol chose. The DFT code's cutoffs are the middle of a smooth edge, and its single points have its search for lower electronic states. The slab's runs have no spin.", "slab": "The slab was cut from the bulk crystal, with 4 atomic layers. The lowest 2 are held at the bulk's places. Its cell has 64 Cu, and one adsorbate on one side, which is 1.14 per nm².", "search": "The learned potential PET-MAD with D3 and another learned potential proposed poses from 240 starts and 48 further moves. DFT took a few steps in 10 trials, and went on to relax 4. The search was for the whole molecule, and didn't look for its reactions, whose products may lie much lower. Starts were put in contact, so a barrier may lie between the gas and a structure here.", "known_errors": "Against 16 measured energies of NH₃ and small organic molecules on Cu, Ag, Au and Pt, r²SCAN+rVV10 failed our check. It missed them by 0.22 eV on average (31% of their mean), always binding too strongly, and changes between like cases by 0.22 eV (42%). The other methods' errors in the energies were 11% in rev-vdW-DF2, 34% in vdW-DF2 and 55% in RPBE (4 cases). None of those adsorbates had Si. Against the RPA on its own structures, on Cu, Ru, Mo and TiN, r²SCAN+rVV10 bound molecules more strongly by 0.42 eV on average (44%, in 38 cases), and atoms and radicals by 0.45 eV (12%, in 17). rev-vdW-DF2 did so by 21% and 13%. In 70 random cases, two searches that were at least as thorough as this one differed by over 0.05 eV in five (by up to 1.2 eV, or about 50%), and in a sixth only one of them found a minimum with the molecule whole. So a lower structure is missed in a few per cent or more. In 25 cases, 1.3 to 2 times the area moved the energy by 0.02 eV on average (1%), and 0.19 at most. On ten metallic faces two more held layers moved CO's and O's energies by 0.06 eV on average (2%), and by 0.13 at most.", "adsorption_energy_eV": {"r²SCAN+rVV10": -1.24, "rev-vdW-DF2": -0.66, "vdW-DF2": -0.4}, "agreement": "The 3 functionals agree on the sign. They span 0.84 eV, or 68% of r²SCAN+rVV10's value.", "log10_of_the_desorption_rate_per_s": {"about": "Only an estimate, which takes the binding energy for the barrier. Its prefactor of 1e16 per second is assumed, and could be off by two or three powers of ten. Each 0.1 eV of error in the energy is about another, and r²SCAN+rVV10 mostly binds too strongly, so the true rate is probably higher, and may lie outside the range. A reaction may come first.", "150 °C": {"r²SCAN+rVV10": 1, "range_over_the_functionals": [1, 11]}, "300 °C": {"r²SCAN+rVV10": 5, "range_over_the_functionals": [5, 12]}}, "in_r²SCAN+rVV10": {"geometry": {"about": "A bond here is a distance within 0.4 Å of the sum of two covalent radii, or 0.3 Å with H.", "binding": "2 of its Si are each bonded to 2 Cu of the surface; 4 of its H are each bonded to 1 Cu of the surface; its N is bonded to 1 Cu of the surface.", "bonds_to_the_surface": {"adsorbate Si (which had bonds to 3 H and 1 N) to surface Cu": {"ang": [2.36, 2.36, 2.38, 2.38], "bond_index_ICOBI": [0.23, 0.23, 0.22, 0.22]}, "adsorbate H (which had bonds to 1 Si) to surface Cu": {"ang": [1.63, 1.63, 1.64, 1.65], "bond_index_ICOBI": [0.11, 0.11, 0.11, 0.1]}, "adsorbate N (which had bonds to 1 H and 2 Si) to surface Cu": {"ang": [2.27], "bond_index_ICOBI": [0.11]}}, "height_of_its_lowest_Si_over_the_outermost_Cu_ang": 2.01, "its_most_changed_bonds_free_and_adsorbed_ang": {"Si–H": [[1.485, 1.657], [1.485, 1.651], [1.481, 1.634], [1.481, 1.616]], "Si–N": [[1.724, 1.766], [1.724, 1.76]]}, "angles_free_and_adsorbed_deg": {"at its bonded N": [[115.3, 115.4, 128.9], [115.5, 115.7, 128.7]]}, "largest_move_in_the_slab_but_for_H_ang": {"Cu": 0.1}, "shortest_distance_to_its_periodic_images_ang": 5.11}, "parts_of_the_energy_eV": {"straining_the_slab": 0.13, "straining_the_adsorbate": 2.14, "between_its_periodic_images_without_the_slab": 0.0, "joining_the_two_in_those_shapes": -3.51}, "rVV10's_term_within_the_whole_eV": -0.57, "bader_charges_e": {"net_on_the_adsorbate's_atoms": -0.15, "at_its_closest_bonds_before_and_after": {"adsorbate Si (which had bonds to 3 H and 1 N)": [2.91, 2.5], "adsorbate H (which had bonds to 1 Si)": [-0.7, -0.57], "adsorbate N (which had bonds to 1 H and 2 Si)": [-1.99, -1.93], "surface Cu": [-0.03, 0.0]}}, "dipole_of_the_free_adsorbate_debye": 0.92, "work_function_clean_and_covered_eV": [4.93, 4.11], "d_band_centre_of_the_clean_site_from_the_fermi_level_eV": {"Cu": -2.6}, "other_relaxed_structures": [{"binding": "4 of its H are each bonded to 1 Cu of the surface; 2 of its Si are each bonded to 3 Cu of the surface.", "closest_bonds": ["adsorbate H (which had bonds to 1 Si) to surface Cu, 1.60 Å", "adsorbate H (which had bonds to 1 Si) to surface Cu, 1.61 Å"], "energy_from_the_same_zero_eV": -1.13}, {"binding": "1 of its Si is bonded to 2 Cu of the surface; 3 of its H are each bonded to 1 Cu of the surface; its N is bonded to 1 Cu of the surface.", "closest_bonds": ["adsorbate Si (which had bonds to 3 H and 1 N) to surface Cu, 2.33 Å", "adsorbate Si (which had bonds to 3 H and 1 N) to surface Cu, 2.34 Å"], "energy_from_the_same_zero_eV": -1.13}], "structure": {"about": "In Å, from the slab's nearest atom, with z along the outward normal.", "cell_ang": [[10.07, 0.0, 0.0], [-5.035, 8.721, 0.0], [0.0, 0.0, 27.0]], "adsorbate": ["Si 1.31 -0.36 1.95", "N 1.50 -2.10 2.20", "Si 2.93 -3.10 1.93", "H 2.84 0.05 1.60", "H -0.29 -0.27 1.58", "H 1.22 0.42 3.21", "H 0.71 -2.57 2.62", "H 2.20 -4.55 1.58", "H 4.01 -1.94 1.57", "H 3.59 -3.55 3.18"], "nearest_atoms_of_the_slab": ["Cu 0.00 0.00 0.00", "Cu 2.56 -4.42 0.00", "Cu 3.89 -2.22 -0.03", "Cu 2.56 0.06 -0.02", "Cu 1.27 -2.21 -0.06", "Cu -1.25 -2.22 -0.12", "Cu 5.09 0.00 -0.10", "Cu 1.29 -6.57 -0.10", "Cu -2.50 -0.02 -0.10", "Cu 0.00 -4.39 -0.12", "Cu 6.37 -2.20 -0.10", "Cu 3.83 2.20 -0.10", "Cu 3.81 -6.56 -0.11", "Cu 1.29 2.21 -0.10", "Cu 5.11 -4.40 -0.10", "Cu 5.08 -1.48 -2.11", "Cu 1.32 -3.66 -2.09", "Cu 3.82 0.69 -2.10", "Cu 0.06 -1.48 -2.10"]}}, "as_the_other_functionals_relaxed_it": {"rev-vdW-DF2": {"lattice_longer_by_percent": 1.3, "bond_from_its_Si_to_Cu_ang": 2.4}, "vdW-DF2": {"lattice_longer_by_percent": 5.4, "binding": "No atom of it is within bonding distance of the surface, and it has no ordinary hydrogen bond.", "distance_from_its_H_to_Cu_ang": 2.83}}, "orbital_levels_from_the_vacuum_eV": {"about": "An empty level within 1.2 eV of the vacuum is left out.", "r²SCAN+rVV10": {"free_adsorbate": {"highest_filled": -6.48}}}, "runs_below": "They are those on the slab with its adsorbate, and any that ran out of memory. The references' had like inputs, and are left out with their warnings. The first steps were stopped after six on purpose, which the DFT code can call a failure.", "run_times": ["relaxations with a learned potential, and not DFT (74 atoms): 30 s on one shared H100.", "search for poses with the learned potential PET-MAD-S 1.6.0 and D3 (74 atoms): 770 s on 16 vCPUs (Intel Xeon).", "r²SCAN+rVV10 first steps from several poses in the DFT code, 3 runs (74 atoms): 432 to 908 s each on 8 vCPUs (AMD EPYC).", "r²SCAN+rVV10 relaxation, 2 runs (74 atoms): 188 to 248 s each on 8 vCPUs (AMD EPYC).", "r²SCAN+rVV10 single point, 3 runs (74 atoms): 306 to 529 s each on 16 vCPUs (AMD EPYC).", "rev-vdW-DF2 relaxation (74 atoms): 136 s on 8 vCPUs (AMD EPYC).", "rev-vdW-DF2 single point (74 atoms): 104 s on 16 vCPUs (Intel Xeon).", "vdW-DF2 relaxation (74 atoms): 525 s on 8 vCPUs (AMD EPYC).", "vdW-DF2 single point (74 atoms): 127 s on 16 vCPUs (Intel Xeon)."]}